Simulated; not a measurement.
{"material": "amorphous SiO₂/largely crystalline HfO₂ with an oxide layer of 75% Ta and 25% Ca", "family": "dipole layers between amorphous silica and largely crystalline hafnia", "design": {"dopant": "Ca", "codopant": "Ta", "share": 75}, "added_cations_1e14_per_cm2": {"Ca": 1.81, "Ta": 5.44}, "method": "Learned potentials made this structure. NEP89 quenched the two films, and PET-MAD relaxed them, and then, with every mass set to 25 u, melted the middle of the stack at 5000 K, held it at 3200 K for 4.5 ps, cooled it to 1400 K in 9 ps and then to 100 K, and relaxed it. r²SCAN at 500 eV (PAW, Γ point, dipole correction) then relaxed it for up to 12 steps, towards 0.12 eV/Å. Atoms tagged 0 stayed where the potentials put them, and those tagged 2 moved as one body. The undoped stacks' and crystalline oxides' values were calculated beforehand in the DFT code, with the same PAW files. A threshold shift is the vacuum step of a blank, which is the same stack with a layer of HfO₂, less this stack's.", "check_against_measurements": "This method missed its check: for six elements, differences between mean shifts were 0.32 V off, where 0.25 was allowed and predicting no change gives 0.44. That supports a large change's direction, and not its size. The other quantities are unchecked. No measured shift was compared for Ca.", "limits": "There is no silicon channel, gate metal or fixed charge, and the layer was put at the interface by hand. The potentials have no explicit long-range electrostatics. PET-MAD's energies favour large dipoles more than r²SCAN's do, so it probably exaggerates differences between layers. The slab's free faces can set its gap. The melt's height is fixed by an assumed volume for each oxide, which the added thickness mostly repeats.", "note": "This is one small glass. Its step scatters from glass to glass by 0.6 to 1.2 V, depending on the layer, so only the mean of many is a prediction. A state's shares are as the DFT code divides it among the atoms, and another division would give other shares.", "zero_of_the_shifts": "The blank only adds HfO₂ to HfO₂, which should shift nothing, yet its vacuum step lies 0.26 ± 0.05 V from that of the stack with no layer, for an unknown cause. So the zero of these shifts is unsure by about that much, and those from the blank were mostly more negative than the measured ones.", "threshold_shift_of_all_cells_V": {"mean": -0.268, "standard_error": 0.07, "cells": 128, "mean_from_the_stack_with_no_layer": -0.003}, "r2SCAN": {"vacuum_step_hafnia_less_silica_eV": -0.998, "slab_gap_eV": 3.119, "highest_filled_state_shares": {"O": 0.93, "Si": 0.04, "Hf": 0.0, "Ta": 0.0, "Ca": 0.03}, "lowest_empty_state_shares": {"O": 0.39, "Si": 0.01, "Hf": 0.06, "Ta": 0.54, "Ca": 0.0}, "threshold_shift_V": -0.857, "largest_force_left_eV_per_angstrom": 0.163, "dopants": {"Ca": {"effective_coordination_number": 3.35, "oxygen_bond_angstrom": 2.237, "share_of_its_oxygens_on_Si": 0.8, "share_of_its_oxygens_on_Hf": 0.0}, "Ta": {"effective_coordination_number": 4.97, "oxygen_bond_angstrom": 1.925, "share_of_its_oxygens_on_Si": 0.17, "share_of_its_oxygens_on_Hf": 0.62}}, "Si_O_Si_bridges": 41, "oxygens_on_one_Si": 14, "O_O_bonds": 0}, "structure_from_the_learned_potentials": {"cell_angstrom": [10.5, 10.5, 29.0], "elements": "O O O O O O O O O O Si O O Si O Si O Si Si Si O O Si O Si Si O O O O O O O O O Si Si Si Si O O O O Si Si Si Si O O O O O O Si O Si Si Si O Si Si O O O Si O O O O O O O Hf O O Hf O O O Hf Hf O Hf O Hf Hf Hf Hf O Hf O O Hf O O O Hf Hf Hf O O O O O O O O O O O O Hf Hf O Hf Hf O O O Hf O O Hf O O O O O Hf O O O O O O Hf O O Hf O O O O Hf Ta Ta O O O O O O O O O Ta Ta O Ca Ca Ta Ta O O O O O O O", "tags": "0000001010011001100101110011100000010111111100110101001010111010101111111112112222111122112121221122222111122212112212111111212121221221221122221111111111111111111111111", "positions_angstrom": [[5.554, 1.892, 6.018], [6.562, 4.452, 5.51], [10.26, 9.547, 7.456], [0.335, 1.472, 8.574], [4.855, 10.169, 7.383], [3.696, 0.195, 5.042], [8.67, 5.653, 11.52], [0.95, 10.071, 5.129], [1.337, 9.504, 14.291], [6.982, 8.707, 7.484], [5.445, 3.518, 6.313], [3.815, 5.412, 15.803], [10.152, 9.467, 18.975], [2.313, 3.588, 5.946], [0.058, 5.784, 7.721], [3.588, 7.035, 9.38], [4.048, 2.642, 14.361], [0.138, 5.9, 6.107], [1.889, 1.726, 8.178], [5.413, 10.08, 12.274], [4.656, 7.613, 8.288], [2.565, 6.002, 8.662], [2.951, 5.781, 14.481], [6.523, 5.828, 9.841], [2.177, 0.62, 5.502], [10.296, 10.442, 8.784], [3.864, 6.721, 13.489], [2.252, 0.06, 11.921], [7.868, 3.611, 9.286], [8.821, 9.131, 5.425], [3.919, 3.954, 5.855], [5.776, 3.847, 7.902], [0.394, 7.495, 5.757], [2.238, 0.575, 7.111], [6.264, 9.827, 5.242], [5.212, 3.239, 19.017], [7.304, 8.705, 5.87], [3.112, 1.206, 11.154], [0.983, 5.715, 9.049], [8.432, 1.969, 14.412], [8.776, 10.423, 9.576], [6.285, 6.674, 12.232], [2.758, 8.368, 9.822], [2.707, 2.948, 13.544], [7.601, 5.665, 5.953], [6.919, 4.729, 8.706], [7.555, 9.564, 10.371], [4.646, 0.772, 11.454], [7.612, 5.646, 7.575], [4.047, 6.409, 10.814], [9.173, 5.46, 5.506], [1.008, 8.325, 11.997], [2.057, 3.175, 7.494], [10.387, 9.056, 5.913], [0.72, 9.779, 9.881], [5.102, 0.3, 5.899], [4.732, 7.083, 12.14], [5.566, 8.991, 8.248], [0.74, 4.517, 10.052], [1.117, 9.772, 12.754], [7.424, 6.487, 11.044], [7.103, 7.134, 5.416], [4.694, 8.68, 11.894], [1.957, 2.213, 5.08], [1.26, 8.365, 10.381], [1.336, 4.87, 5.596], [6.098, 9.623, 9.62], [7.954, 8.014, 10.58], [2.788, 2.562, 11.976], [0.494, 7.035, 9.929], [2.729, 1.486, 9.58], [7.016, 10.157, 11.837], [3.191, 0.682, 19.56], [10.256, 3.457, 18.926], [9.601, 7.285, 14.406], [1.459, 7.363, 22.425], [6.731, 2.728, 18.862], [8.574, 1.758, 20.317], [8.459, 5.998, 23.901], [10.209, 4.698, 23.53], [4.961, 2.114, 22.428], [4.961, 5.995, 23.898], [10.496, 5.272, 19.905], [1.419, 7.004, 20.374], [10.31, 1.485, 19.326], [8.446, 3.831, 17.848], [6.707, 9.947, 23.527], [6.712, 4.702, 23.528], [5.947, 1.07, 15.982], [4.625, 8.601, 18.675], [6.708, 8.474, 22.136], [1.572, 1.71, 20.26], [1.458, 2.112, 22.43], [1.414, 2.223, 14.278], [1.458, 8.803, 23.95], [8.457, 0.745, 23.905], [5.3, 3.122, 15.805], [5.634, 6.215, 16.204], [10.207, 9.949, 23.528], [3.21, 3.224, 22.144], [10.209, 3.224, 22.142], [8.456, 8.804, 23.948], [4.962, 3.555, 23.955], [6.653, 7.306, 14.892], [3.154, 7.116, 18.338], [4.93, 7.171, 20.297], [4.74, 2.072, 20.109], [4.956, 0.745, 23.9], [10.209, 8.474, 22.138], [3.209, 8.476, 22.138], [5.137, 10.065, 19.983], [8.458, 7.362, 22.423], [3.229, 5.815, 19.901], [1.468, 0.614, 17.877], [4.958, 7.363, 22.424], [3.21, 4.698, 23.53], [1.827, 4.5, 19.89], [1.46, 5.994, 23.899], [6.554, 7.818, 18.46], [6.75, 6.102, 19.685], [6.128, 4.721, 15.095], [0.231, 6.474, 18.255], [10.48, 6.53, 16.194], [2.439, 4.552, 13.517], [8.46, 3.555, 23.955], [8.45, 7.285, 20.149], [10.206, 5.946, 21.943], [10.131, 0.615, 15.602], [8.459, 2.112, 22.43], [7.909, 9.748, 20.328], [1.458, 3.552, 23.958], [3.201, 0.697, 21.944], [3.012, 0.334, 15.536], [3.209, 5.947, 21.944], [10.205, 0.696, 21.945], [1.273, 8.232, 18.765], [4.958, 8.803, 23.951], [6.706, 0.697, 21.944], [6.766, 0.806, 19.803], [4.84, 8.353, 16.462], [1.456, 0.744, 23.902], [6.711, 5.947, 21.94], [6.712, 3.225, 22.141], [3.207, 9.95, 23.528], [8.332, 8.794, 18.874], [1.249, 10.332, 16.112], [8.391, 4.873, 19.628], [2.713, 9.296, 19.625], [5.007, 4.673, 19.75], [4.21, 10.461, 17.742], [4.41, 3.16, 17.626], [9.441, 4.909, 16.477], [9.171, 1.81, 17.561], [10.266, 0.231, 12.632], [10.082, 3.176, 12.459], [10.127, 1.825, 13.649], [8.192, 8.203, 15.158], [5.173, 10.11, 13.902], [9.588, 3.061, 10.213], [0.178, 5.59, 12.135], [8.044, 1.146, 16.157], [4.701, 10.144, 15.78], [8.817, 7.896, 16.889], [7.805, 9.995, 15.068], [6.63, 5.319, 17.737], [7.495, 10.389, 17.911], [1.054, 8.55, 16.731], [1.538, 6.324, 15.011], [7.303, 2.903, 16.393]]}, "structure_after_r2SCAN": {"cell_angstrom": [10.5, 10.5, 29.0], "elements": "O O O O O O O O O O Si O O Si O Si O Si Si Si O O Si O Si Si O O O O O O O O O Si Si Si Si O O O O Si Si Si Si O O O O O O Si O Si Si Si O Si Si O O O Si O O O O O O O Hf O O Hf O O O Hf Hf O Hf O Hf Hf Hf Hf O Hf O O Hf O O O Hf Hf Hf O O O O O O O O O O O O Hf Hf O Hf Hf O O O Hf O O Hf O O O O O Hf O O O O O O Hf O O Hf O O O O Hf Ta Ta O O O O O O O O O Ta Ta O Ca Ca Ta Ta O O O O O O O", "tags": "0000001010011001100101110011100000010111111100110101001010111010101111111112112222111122112121221122222111122212112212111111212121221221221122221111111111111111111111111", "positions_angstrom": [[5.554, 1.892, 6.018], [6.562, 4.452, 5.51], [10.26, 9.547, 7.456], [0.335, 1.472, 8.574], [4.855, 10.169, 7.383], [3.696, 0.195, 5.042], [8.774, 5.634, 11.423], [0.95, 10.071, 5.129], [1.624, 10.048, 14.172], [6.982, 8.707, 7.484], [5.445, 3.518, 6.313], [4.14, 5.677, 15.794], [10.79, 10.286, 18.874], [2.313, 3.588, 5.946], [0.058, 5.784, 7.721], [3.613, 7.09, 9.406], [4.324, 3.124, 14.361], [0.138, 5.9, 6.107], [1.889, 1.726, 8.178], [5.587, 10.301, 12.17], [4.656, 7.613, 8.288], [2.593, 6.044, 8.702], [3.216, 6.038, 14.494], [6.566, 5.85, 9.835], [2.177, 0.62, 5.502], [10.296, 10.442, 8.784], [4.191, 6.907, 13.523], [2.348, 0.265, 11.748], [7.859, 3.61, 9.293], [8.821, 9.131, 5.425], [3.919, 3.954, 5.855], [5.776, 3.847, 7.902], [0.394, 7.495, 5.757], [2.238, 0.575, 7.111], [6.264, 9.827, 5.242], [5.809, 4.066, 18.994], [7.304, 8.705, 5.87], [3.258, 1.42, 11.1], [1.007, 5.762, 9.043], [8.704, 2.445, 14.264], [8.78, 10.441, 9.49], [6.453, 6.822, 12.167], [2.804, 8.444, 9.805], [2.946, 3.226, 13.565], [7.601, 5.665, 5.953], [6.919, 4.729, 8.706], [7.624, 9.565, 10.294], [4.794, 0.95, 11.318], [7.612, 5.646, 7.575], [4.13, 6.571, 10.861], [9.173, 5.46, 5.506], [1.151, 8.505, 12.024], [2.057, 3.175, 7.494], [10.387, 9.056, 5.913], [0.718, 9.802, 9.882], [5.102, 0.3, 5.899], [4.92, 7.277, 12.113], [5.566, 8.991, 8.248], [0.781, 4.556, 10.031], [1.249, 10.018, 12.655], [7.543, 6.52, 10.975], [7.103, 7.134, 5.416], [4.835, 8.88, 11.955], [1.957, 2.213, 5.08], [1.326, 8.436, 10.405], [1.336, 4.87, 5.596], [6.121, 9.57, 9.629], [8.086, 8.03, 10.49], [3.014, 2.753, 12.015], [0.577, 7.076, 9.986], [2.797, 1.648, 9.545], [7.178, 10.26, 11.723], [3.913, 1.523, 19.481], [10.853, 4.345, 18.718], [10.058, 8.214, 14.4], [2.109, 8.231, 22.331], [7.338, 3.616, 18.804], [9.259, 2.616, 20.167], [9.108, 6.866, 23.807], [10.859, 5.566, 23.436], [5.611, 2.982, 22.334], [5.611, 6.863, 23.803], [11.055, 6.132, 19.789], [2.035, 7.862, 20.272], [10.979, 2.39, 19.078], [8.984, 4.624, 17.683], [7.357, 10.815, 23.433], [7.361, 5.57, 23.434], [6.299, 1.876, 15.862], [5.239, 9.404, 18.595], [7.357, 9.342, 22.041], [2.227, 2.518, 20.07], [2.108, 2.98, 22.335], [1.711, 2.408, 14.356], [2.107, 9.671, 23.856], [9.106, 1.613, 23.81], [5.571, 3.816, 15.749], [5.951, 6.847, 15.991], [10.856, 10.817, 23.434], [3.86, 4.092, 22.049], [10.859, 4.092, 22.048], [9.106, 9.672, 23.853], [5.612, 4.422, 23.86], [7.202, 7.826, 14.796], [3.757, 7.922, 18.238], [5.507, 8.005, 20.212], [5.428, 2.915, 20.125], [5.605, 1.613, 23.806], [10.859, 9.342, 22.044], [3.858, 9.343, 22.044], [5.764, 10.937, 19.862], [9.108, 8.23, 22.328], [3.806, 6.634, 19.821], [1.832, 1.5, 17.546], [5.608, 8.231, 22.329], [3.86, 5.566, 23.436], [2.38, 5.348, 19.862], [2.109, 6.862, 23.804], [7.194, 8.728, 18.524], [7.328, 6.96, 19.571], [6.462, 5.326, 14.939], [0.82, 7.302, 18.154], [10.952, 7.378, 16.122], [2.545, 4.823, 13.589], [9.109, 4.423, 23.86], [9.125, 8.104, 20.073], [10.856, 6.814, 21.848], [10.315, 0.999, 15.511], [9.109, 2.98, 22.335], [8.572, 10.618, 20.285], [2.108, 4.42, 23.863], [3.851, 1.564, 21.849], [3.521, 0.736, 15.385], [3.859, 6.815, 21.849], [10.854, 1.564, 21.85], [1.902, 9.061, 18.656], [5.608, 9.671, 23.857], [7.356, 1.565, 21.849], [7.435, 1.679, 19.75], [5.469, 9.008, 16.423], [2.106, 1.612, 23.808], [7.36, 6.814, 21.846], [7.361, 4.093, 22.046], [3.857, 10.818, 23.434], [8.977, 9.631, 18.853], [1.697, 11.06, 15.902], [8.949, 5.741, 19.411], [3.306, 10.173, 19.502], [5.6, 5.51, 19.692], [4.771, 11.194, 17.613], [4.905, 3.794, 17.701], [9.843, 5.799, 16.333], [9.709, 2.668, 17.343], [10.362, 0.442, 12.523], [10.494, 3.375, 12.444], [10.382, 2.008, 13.615], [8.563, 8.946, 15.182], [5.53, 10.555, 13.772], [9.57, 3.199, 10.308], [0.314, 5.656, 12.085], [8.386, 1.894, 16.139], [5.28, 10.774, 15.665], [9.279, 8.694, 16.888], [7.791, 10.633, 15.268], [6.974, 6.248, 17.584], [8.05, 11.268, 17.888], [1.621, 9.306, 16.635], [1.944, 6.85, 14.986], [7.7, 3.67, 16.328]]}, "run_times": ["melt and quench of 2 cells with the learned potential PET-MAD, 64 runs (169 atoms): 2,121 to 4,996 s each on 4 vCPUs (AMD EPYC, Intel Xeon).", "r²SCAN relaxation, 128 runs (169 atoms): 104 to 1,045 s each on 16 vCPUs (AMD EPYC, Intel Xeon).", "HSE06 single point, 4 runs (169 atoms): 406 to 755 s each on 16 vCPUs (AMD EPYC)."]}